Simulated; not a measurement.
{"formula": "TlCuMnTeSe2", "space_group": "P2_1/m", "property": "relaxed structure and formation energy", "method": {"name": "r²SCAN", "program": "our DFT code", "known_error": "On magnetic metals in our tests, it missed measured formation enthalpies by 0.08 eV per atom and volumes by 2% on average. Its competing phases and elements may have used any of our builds. Put on one zero, their energies agreed within 0.13 meV per atom in nine of ten, but about one magnetic run in fifty ended in another state."}, "notes": ["A learned potential took the relaxation's first steps, and DFT finished it. No distortion of lower symmetry was looked for, except any that an order of spins or orbitals brings, so the crystal may be unstable against one.", "The values with spin–orbit coupling rest on a further run, with no atom moved and the spins started along c. All the others leave it out. In our tests on six compounds, our DFT code and VASP differed by 0.01 eV per atom on average in the coupling's effect on the formation energy.", "The hull is built from a list of measured and predicted phases of these elements, in the same method. Most of those were relaxed by a learned potential and then loosely by DFT, which in a few left the potential's cell as it was.", "In our tests the cohesive energies of 22 transition metals missed by 0.4 eV per atom on average, and a compound carries its elements' errors in proportion.", "Without spin–orbit coupling, which lowers free atoms of Tl, Pb, Bi and Po, the cohesive energy is too high.", "The states at the Fermi level are averaged over about 0.1 eV.", "A label such as Se1 counts that element's sites, in the structure's order.", "Our list of phases has no other structure of this formula, so none was compared.", "Without a U, r²SCAN can turn an insulating sulfide or selenide with moments into a metal, as r²SCAN did GaV₄S₈ in our tests, though most such metals had no gap in HSE06 either.", "r²SCAN can give a metal moments that are too large, or that the real one lacks, and can choose the wrong order."], "values": {"formation_energy_eV_per_atom": -0.449, "energy_above_hull_meV_per_atom": 52, "cohesive_energy_eV_per_atom": 3.2, "band_gap_eV": 0.0, "states_at_fermi_level_per_eV_per_atom": 0.36, "unenhanced_sommerfeld_coefficient_mJ_per_K2_per_mol_of_atoms": 0.85, "density_g_per_cm3": 6.97, "volume_Å3_per_atom": 24.15, "magnetic_order": "ferromagnetic", "kind_of_order_is_decided_in_this_method": true, "net_moment_μB_per_formula_unit": 3.15, "formation_energy_with_spin_orbit_eV_per_atom": -0.427, "band_gap_with_spin_orbit_eV": 0.0, "states_at_fermi_level_with_spin_orbit_per_eV_per_atom": 0.36, "dimensions_of_bonding": 3, "is_polar": false, "nearest_neighbours_Å": {"Cu–Se": 2.43, "Mn–Se": 2.53, "Cu–Te": 2.62, "Tl–Se": 3.24}, "neighbours": {"Tl": "5 Se (2 at 3.24, 2 at 3.39 and 1 at 3.80 Å), 3 Te (2 at 3.49 and 1 at 3.77 Å) and 1 Cu at 3.79 Å", "Cu": "3 Se (2 at 2.43 and 1 at 2.48 Å), 2 Cu at 2.59 Å and 1 Te at 2.62 Å [CuSe₃Te tetrahedron, angles 105 to 116°]", "Mn": "4 Se (2 at 2.53 and 2 at 2.59 Å) and 2 Te at 2.76 Å [MnSe₄Te₂ octahedron, angles 84 to 98°]", "Te": "1 Cu at 2.62 Å, 2 Mn at 2.76 Å and 2 Tl at 3.49 Å", "Se1": "3 Cu (2 at 2.43 and 1 at 2.48 Å), 1 Mn at 2.53 Å and 3 Tl (2 at 3.39 and 1 at 3.80 Å)", "Se2": "3 Mn (1 at 2.53 and 2 at 2.59 Å) and 2 Tl at 3.24 Å"}, "shortest_distances_of_other_pairs_Å": {"Cu–Mn": 3.25, "Mn–Mn": 3.81, "Tl–Tl": 3.9}, "lowest_mixture_of_other_formulas": [{"formula": "TlCuMnSe2", "space_group": "I-4m2", "share_of_atoms": 0.833, "formation_energy_eV_per_atom": -0.601, "structure_is_from": "the Materials Project"}, {"formula": "Te", "share_of_atoms": 0.167}], "energy_above_that_mixture_meV_per_atom": 52}, "structure": {"cell": {"a": 8.336, "b": 3.895, "c": 9.591, "beta": 111.52}, "sites": [["Tl", "2e", 0.2276, 0.25, 0.2087], ["Cu", "2e", 0.4257, 0.25, 0.9109], ["Mn", "2e", 0.8234, 0.25, 0.35], ["Te", "2e", 0.4026, 0.25, 0.6311], ["Se", "2e", 0.7377, 0.25, 0.0683], ["Se", "2e", 0.9662, 0.25, 0.6327]], "relaxed_in": "r²SCAN", "before_relaxation": {"source": "a calculated one from the Open Quantum Materials Database", "space_group": "P2_1/m", "cell": {"a": 8.246, "b": 3.857, "c": 9.758, "beta": 113.24}, "sites": [["Tl", "2e", 0.2191, 0.25, 0.2068], ["Cu", "2e", 0.4209, 0.25, 0.9052], ["Mn", "2e", 0.8181, 0.25, 0.3422], ["Te", "2e", 0.4037, 0.25, 0.6327], ["Se", "2e", 0.7465, 0.25, 0.0689], ["Se", "2e", 0.9654, 0.25, 0.6233]]}}, "notes_on_the_results": {"notes": ["Through its 3 Te and 5 Se, Tl shares faces with 2 Tl and 1 Mn, edges with 4 Tl, 3 Cu and 3 Mn, and corners with 6 Cu and 6 Mn. Through its 1 Te and 3 Se, Cu shares edges with 3 Tl, 2 Cu and 2 Mn, and corners with 6 Tl, 2 Cu (Cu–Se–Cu 107°) and 1 Mn. Through its 2 Te and 4 Se, Mn shares a face with 1 Tl, edges with 3 Tl, 2 Cu and 4 Mn, and corners with 6 Tl and 1 Cu.", "The formation energy is relative to hcp Tl, fcc Cu, antiferromagnetic δ-Mn (lower in r²SCAN than its usual form), trigonal Te and trigonal Se."]}, "run_times": {"relaxation_and_ground_state": ["The learned potential PET-OMat, first guess at the structure, which DFT may not use (12 atoms): 6 s on 4 vCPUs (Intel Xeon).", "Our DFT code, r²SCAN single point (12 atoms, 36 k-points, spin-polarised): 25 s on 4 vCPUs (Intel Xeon).", "Our DFT code, r²SCAN single point, 12 runs (spin-polarised, light settings): from 13 s (12 atoms, 120 k-points) to 60 s (24 atoms, 60 k-points) on 16 vCPUs (Intel Xeon), summing to 6.3 min.", "Our DFT code, r²SCAN relaxation, 5 runs (spin-polarised): from 47 s (12 atoms, 336 k-points, 2 steps) to 1.9 min (24 atoms, 80 k-points, 7 steps) on 16 vCPUs (Intel Xeon), summing to 7.2 min.", "Our DFT code, r²SCAN single point with band energies, 2 runs (12 atoms, 336 k-points, spin-polarised): 39 s (bands at 33 k-points) and 80 s (bands at 251 k-points) on 16 vCPUs (Intel Xeon).", "Our DFT code, r²SCAN single point with density of states (12 atoms, 72 k-points, 576-point k-mesh for the density of states, spin-polarised): 40 s on 16 vCPUs (Intel Xeon).", "Our DFT code, r²SCAN+SOC single point with density of states (12 atoms, 72 k-points, 576-point k-mesh for the density of states): 2.4 min on 16 vCPUs (Intel Xeon).", "Together these used 5.0 vCPU-hours."]}}